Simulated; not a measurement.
{"formula": "Pb2ZrTiO6", "space_group": "Cm", "property": "band gap", "method": {"name": "HSE06, without phonons or spin–orbit coupling, but for the values that name the coupling", "program": "dft", "known_error": "In our tests on 25 oxides of early transition metals to which it gave 2 to 4 eV, HSE06 missed the measured gap, mostly an edge of absorption, by 0.4 eV on average, and was usually too wide."}, "notes": ["The change that spin–orbit coupling makes to the gap is from HSE06 made self-consistent with it."], "caution": "The crystal's structure or ground state is in some doubt; see the notes after the results.", "values": {"band_gap_eV": 3.89, "gap_type": "direct", "valence_top_at": "Γ", "conduction_bottom_at": "Γ", "least_direct_gap_eV": 3.89, "band_gap_with_spin_orbit_eV": 3.64, "least_direct_gap_with_spin_orbit_eV": 3.64}, "structure": {"cell": {"a": 5.962, "b": 5.804, "c": 7.983, "beta": 90.44}, "sites": [["Pb", "2a", 0, 0, 0], ["Pb", "2a", 0.001, 0, 0.5207], ["Zr", "2a", 0.4454, 0, 0.2727], ["Ti", "2a", 0.4693, 0, 0.7731], ["O", "2a", 0.3984, 0, 0.0136], ["O", "2a", 0.4001, 0, 0.5399], ["O", "4b", 0.1559, 0.2506, 0.7797], ["O", "4b", 0.1641, 0.2363, 0.2844]], "relaxed_in": "r²SCAN", "starting_structure": "a calculated one from the Materials Project"}, "ground_state": {"method": "r²SCAN", "program": "dft", "energy_above_hull_meV_per_atom": 29, "band_gap_eV": 3.21, "band_gap_with_spin_orbit_eV": 3.0, "magnetic_order": "none"}, "notes_on_the_results": {"notes": ["The remaining notes are on the crystal's structure and ground state.", "The crystal's relaxation began in space group P1 with 10 atoms in the primitive cell, and ended within 0.03 Å of the higher symmetry of space group Cm.", "Another structure of this formula, one from the Materials Project in space group P4mm, lies 8 meV per atom below the crystal."]}, "run_times": {"this_property": ["HSE06 single point with band energies, 2 runs (10 atoms): 14 s (32 k-points, bands at 2 k-points) and 21 s (50 k-points, bands at 8 k-points) on 16 vCPUs (AMD EPYC).", "HSE06+SOC single point with band energies (10 atoms, 32 k-points, bands at 2 k-points): 96 s on 16 vCPUs (AMD EPYC).", "Together these used 35 vCPU-minutes."]}}